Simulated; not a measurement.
{"formula": "NaCrPu2N4", "space_group": "Cmcm", "property": "orbital make-up of the electronic states", "method": {"name": "r²SCAN, with Löwdin's projections of the states", "program": "our DFT code", "known_error": "In our tests on 61 crystals, our DFT code and VASP agreed within 0.05 eV on a centre and 1 point on a share nine times in ten, but another choice of orbitals often changes a share by 10 to 60% of itself, and typically moves a centre by 0.1 eV, or by 0.3 for an early metal's d and 0.7 for a metal's p."}, "notes": ["Our DFT code projects the states on free atoms' orbitals, made orthogonal by Löwdin's method, and our own script averages over energy, so counts and shares are approximate.", "A shell's centre is the mean energy of the middle 80% of its filled states, over all its element's atoms, and its marks are the means around their 10% and 90% points. Its count includes its share of the bonds, so a formally empty shell has one too.", "What a shell has below the lowest energy that is counted, as in the 2s bands of N, O and F, is left out, so its count can be short.", "Energies are from the Fermi level, and states are counted down to −12 eV. A shell may have gaps between its marks, so its centre is a mean and needn't be a level. Weight in a distant band can pull a mark far out, and the centre too.", "In reality the 5f states of Pu are much changed by spin–orbit coupling and by correlation, which are left out, so their figures are only a rough guide.", "Densities of states are of both spins, and are converged to about 5%, except beside narrow peaks and in dips. Those at the Fermi level are averaged over about 0.1 eV, so beside a steep edge they take in its tail.", "The rest of the states lies in shells that aren't named, such as most elements' outer s, or in no orbital, as between the atoms. Most metals' empty p shells aren't projected on, so their neighbours' counts and shares take in part of that weight.", "The d shell of Pu is wide enough to take in part of the neighbours' states, so its weight in the filled states and at the Fermi level can be too high.", "The remaining notes are on the crystal's structure and ground state.", "A partly filled 5f shell has several states in r²SCAN, and a calculation can end in one that is up to 0.1 eV per atom above the lowest, with another gap and another ranking of the magnetic orders. In our tests, r²SCAN's volumes for metals with moments on plutonium ran from 6% too small to 10% too large.", "The ground state's moments on plutonium are the spins alone, without the orbital moments that spin–orbit coupling brings. The real moments on plutonium, and their order, may be quite different, and in many such metals they vanish.", "DFT can miss strong correlation in the 5f bands of plutonium, so the real states at the Fermi level may be quite different.", "r²SCAN can give a metal moments that are too large, or that the real one lacks, and can choose the wrong order."], "caution": "The crystal's structure or ground state is in some doubt; see the notes after the results.", "structure": {"cell": {"a": 3.473, "b": 12.121, "c": 11.655}, "sites": [["Na", "4c", 0, 0.0672, 0.25], ["Cr", "4c", 0, 0.8114, 0.25], ["Pu", "8f", 0, 0.3701, 0.0431], ["N", "4a", 0, 0, 0], ["N", "4c", 0, 0.3881, 0.25], ["N", "8f", 0, 0.2483, 0.6059]], "relaxed_in": "r²SCAN", "starting_structure": "a calculated one from the Alexandria database"}, "values": {"filled_shells": {"Cr 3d": {"electrons_per_atom": 4.3, "centre_eV": -3.28, "lower_mark_eV": -5.2, "upper_mark_eV": -0.9}, "Pu 6d": {"electrons_per_atom": 1.7, "centre_eV": -3.7, "lower_mark_eV": -5.3, "upper_mark_eV": -1.3}, "Pu 5f": {"electrons_per_atom": 5.1, "centre_eV": -1.41, "lower_mark_eV": -3.3, "upper_mark_eV": -0.5}, "N 2p": {"electrons_per_atom": 3.9, "centre_eV": -3.68, "lower_mark_eV": -5.1, "upper_mark_eV": -2.0}}, "states_at_the_fermi_level_per_eV_per_atom": 0.39, "mean_states_per_eV_per_atom_in_ranges_from_the_fermi_level": {"−1.5 to 0 eV": 0.75, "−0.3 to 0 eV": 0.37, "0 to 0.3 eV": 0.61, "0 to 1.5 eV": 0.69}, "shares_at_the_fermi_level_percent": {"Pu 5f": 76, "N 2p": 8, "Pu 6d": 7, "Cr 3d": 6, "the rest": 2}, "states_at_the_fermi_level_per_eV_per_atom_of_its_element": {"Cr 3d": 0.2, "Pu 6d": 0.11, "Pu 5f": 1.17, "N 2p": 0.064}}, "ground_state": {"method": "r²SCAN", "program": "our DFT code", "energy_above_hull_meV_per_atom": 79, "magnetic_order": "ferromagnetic"}, "notes_on_the_results": {"notes": ["Within 1.5 eV of the Fermi level the density of states, per eV and atom and averaged over about 0.1 eV, is highest (1.40) at −1.15 eV. It stays above half of that from −1.38 to −0.73 eV. Within 1.5 eV of the Fermi level it is lowest (0.32) at −0.50 eV.", "The remaining notes are on the crystal's structure and ground state.", "Without a U, r²SCAN may turn an insulating nitride with moments into a metal: in our tests HSE06 opened a gap of over 0.3 eV in 12 of 40 such metals."]}, "run_times": {"this_property": ["Our DFT code, r²SCAN single point with density of states (16 atoms, 363 k-points, 2,400-point k-mesh for the density of states, spin-polarised): 5.3 min on 16 vCPUs (Intel Xeon)."]}}